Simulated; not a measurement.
{"formula": "PuCu2Si2", "space_group": "I4/mmm", "property": "Bader charges", "method": {"name": "r²SCAN, with Bader's analysis of the density", "program": "our DFT code", "known_error": "In our tests on over 100 crystals, our DFT code's and VASP's mean charges of an element differed by 0.01 e in the median, and by about 0.3 e at most, in perchlorates, where our DFT code's match a calculation with all the electrons."}, "notes": ["A Bader charge is not an oxidation state: in a salt it's usually smaller, and in an alloy it also counts how the atoms share the space.", "Our own script averages the atoms' charges, and gives any maximum of the density on a bond between two like atoms of a non-metal or metalloid to those atoms.", "Electrons between the atoms, as in an electride, count as an atom's unless the density has a maximum there.", "The values leave out spin–orbit coupling.", "The remaining notes are on the crystal's structure and ground state.", "A partly filled 5f shell has several states in r²SCAN, and a calculation can end in one that is up to 0.1 eV per atom above the lowest, with another gap and another ranking of the magnetic orders. In our tests, r²SCAN's volumes for metals with moments on plutonium ran from 6% too small to 10% too large.", "The ground state's moments on plutonium are the spins alone, without the orbital moments that spin–orbit coupling brings. The real moments on plutonium, and their order, may be quite different, and in many such metals they vanish.", "DFT can miss strong correlation in the 5f bands of plutonium, so the real states at the Fermi level may be quite different.", "r²SCAN can give a metal moments that are too large, or that the real one lacks, and can choose the wrong order."], "caution": "The crystal's structure or ground state is in some doubt; see the notes after the results.", "values": {"mean_charges_e": {"Pu": 1.4, "Cu": -0.3, "Si": -0.4}, "mean_basin_volumes_Å3": {"Pu": 19.8, "Cu": 13.5, "Si": 16.2}}, "structure": {"cell": {"a": 4.011, "c": 9.839}, "sites": [["Pu", "2a", 0, 0, 0], ["Cu", "4d", 0, 0.5, 0.25], ["Si", "4e", 0, 0, 0.3804]], "relaxed_in": "r²SCAN", "starting_structure": "a calculated one from the Materials Project"}, "ground_state": {"method": "r²SCAN", "program": "our DFT code", "energy_above_hull_meV_per_atom": 0, "magnetic_order": "antiferromagnetic"}, "notes_on_the_results": {"notes": ["The remaining notes are on the crystal's structure and ground state.", "Spin–orbit coupling takes the ground state's density of states at the Fermi level from 0.34 to 0.51 per eV per atom. So large a change may come from a sharp peak, and is then unreliable."]}, "run_times": {"this_property": ["Our DFT code, r²SCAN single point with Bader charges (20 atoms, 432 k-points, spin-polarised): 5.7 min on 16 vCPUs (AMD EPYC)."]}}